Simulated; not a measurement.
{"formula": "SrSn3Se4", "space_group": "Cmmm", "property": "band gap", "method": {"name": "HSE06, without phonons or spin–orbit coupling, but for the values that name the coupling", "program": "dft", "known_error": "In our tests on 27 semiconductors to which it gave under 1 eV, HSE06 missed the measured gap by 0.2 eV on average."}, "notes": ["The change that spin–orbit coupling makes to the gap is from HSE06 made self-consistent with it.", "In our tests on 16 gaps under 4 eV, HSE06 with the coupling was 0.2 eV narrower than measured on average, and it can be 1 eV narrower in an ionic crystal.", "Coordinates of k are in the reciprocal axes of the conventional cell.", "The remaining notes are on the crystal's structure and ground state.", "The ground state's two gaps alone don't show whether spin–orbit coupling has inverted the bands."], "caution": "Some of these results are doubtful; see the notes after them.", "structure": {"cell": {"a": 8.596, "b": 12.148, "c": 4.289}, "sites": [["Sr", "2a", 0, 0, 0], ["Sn", "2b", 0.5, 0, 0], ["Sn", "4f", 0.25, 0.25, 0.5], ["Se", "4h", 0.2542, 0, 0.5], ["Se", "4i", 0, 0.2523, 0]], "relaxed_in": "r²SCAN+rVV10", "starting_structure": "a calculated one from the Alexandria database"}, "values": {"band_gap_eV": 0.06, "gap_type": "direct", "valence_top_at": "Γ", "conduction_bottom_at": "Γ", "least_direct_gap_eV": 0.06, "band_gap_with_spin_orbit_eV": 0.0}, "ground_state": {"method": "r²SCAN+rVV10", "program": "dft", "energy_above_hull_meV_per_atom": 63, "band_gap_eV": 0.0, "band_gap_with_spin_orbit_eV": 0.09, "magnetic_order": "none"}, "notes_on_the_results": {"notes": ["The conduction bands are as low at the zone-boundary point k = (0, 1, 0.5), to within 0.01 eV.", "With the coupling, any gap is under 0.05 eV.", "The remaining notes are on the crystal's structure and ground state.", "Another structure of this formula, one from OQMD in space group Pm, lies 32 meV per atom below the crystal.", "The ground state's bands, in r²SCAN+rVV10, touch or overlap only slightly, and that functional can close a real gap."]}, "run_times": {"this_property": ["HSE06 single point with band energies, 8 runs (8 atoms): from 18 s (45 k-points, bands at 6 k-points) to 35 s (105 k-points, bands at 6 k-points) on 16 vCPUs (AMD EPYC), summing to 3.3 min.", "HSE06+SOC single point with band energies (8 atoms, 45 k-points, bands at 3 k-points): 2.1 min on 16 vCPUs (AMD EPYC).", "Together these used 86 vCPU-minutes."]}}